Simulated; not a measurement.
{"formula": "Ba2HfOS3", "space_group": "Immm", "property": "band gap", "method": {"name": "HSE06, without phonons or spin–orbit coupling, but for the values that name the coupling", "program": "dft", "known_error": "In our tests on 150 semiconductors to which it gave 1 to 4 eV, HSE06 missed the measured gap by 0.3 eV on average, and was up to about 1 eV too narrow in ionic ones."}, "notes": ["The change that spin–orbit coupling makes to the gap is from HSE06 made self-consistent with it."], "structure": {"cell": {"a": 4.142, "b": 5.037, "c": 16.272}, "sites": [["Ba", "4i", 0, 0, 0.3543], ["Hf", "2a", 0, 0, 0], ["O", "2b", 0, 0.5, 0.5], ["S", "2d", 0.5, 0, 0.5], ["S", "4i", 0, 0, 0.16]], "relaxed_in": "r²SCAN", "starting_structure": "a calculated one from the Alexandria database"}, "values": {"band_gap_eV": 2.64, "gap_type": "direct", "valence_top_at": "Γ", "conduction_bottom_at": "Γ", "least_direct_gap_eV": 2.64, "band_gap_with_spin_orbit_eV": 2.61, "least_direct_gap_with_spin_orbit_eV": 2.61}, "ground_state": {"method": "r²SCAN", "program": "dft", "energy_above_hull_meV_per_atom": 53, "band_gap_eV": 2.03, "band_gap_with_spin_orbit_eV": 2.01, "magnetic_order": "none"}, "run_times": {"this_property": ["HSE06 single point with band energies (7 atoms, 64 k-points, bands at 2 k-points): 15 s on 16 vCPUs (AMD EPYC).", "HSE06 single point (7 atoms, 25 k-points): 8 s on 16 vCPUs (AMD EPYC).", "HSE06+SOC single point (7 atoms, 25 k-points): 32 s on 16 vCPUs (AMD EPYC).", "Together these used 15 vCPU-minutes."]}}